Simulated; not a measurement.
{"formula": "TaN", "space_group": "P-62m", "property": "barrier to an atom's migration", "of": {"atom": "N", "mechanism": "vacancy", "path": "the easiest that leads in all three directions"}, "method": {"name": "r²SCAN in a supercell, on paths from nudged elastic bands in the learned potential PET-MAD", "program": "The DFT code, with UPET 0.3.1 and ASE 3.30 for the paths"}, "notes": ["The barrier is the least energy, above the lowest form of one isolated vacancy, at which the hops that were found join into one network in three directions. The energy to make the vacancy, its binding to other defects, and zero-point motion are left out.", "The supercell has 54 atoms and repeats every 8.7 Å, with the crystal's lattice held. The vacancy is neutral, since the crystal is a metal.", "The potential's own values and the size corrections come from structures that the learned potential PET-MAD relaxed and DFT didn't. The potential was trained on r²SCAN.", "Each energy has its own size correction, for the strain between the defect and its periodic copies, which the potential finds in a cell of 324 atoms.", "The search follows a limited number of forms and hops, and can miss a lower path.", "Fixed settings of the search for hops, unless a run says otherwise: BFGS relaxes the defect's forms to 0.015 eV/Å or for 150 steps, whichever comes first. A band starts with 5 to 9 images between its ends, and has springs of 1 eV/Å² and the improved tangent. FIRE moves it to 0.3 eV/Å or for 25 steps, and then, with its top image climbing and looser limits for the others, to 0.04 eV/Å or for 80 steps. A band that passes a resting place is split there. A top image that hasn't settled is then moved on its own, by BFGS. A hop is given up if its ends relax to other places, if over 0.12 eV/Å is left on its top image, or if an atom jumps over 2.2 Å between images. In a larger cell BFGS relaxes each form and saddle to 0.01 eV/Å or for 110 steps, with a saddle kept from moving along its band. Any band still running 120 minutes into the search is stopped, and so is any relaxation at 180 minutes.", "Fixed settings of DFT's correction of a hop: it takes up to 10 quasi-Newton steps, which start from the potential's force constants and move no atom over 0.2 Å. They end once the next is predicted to change the energy by under 0.02 eV, or 0.06 after the last that is allowed, and that change is added. A saddle whose first forces reach 0.15 eV/Å (rms) is also tested by a step off it.", "The values leave out spin–orbit coupling."], "caution": "Some of these results are doubtful; see the notes after them.", "structure": {"cell": {"a": 5.2, "c": 2.91}, "sites": [["Ta", "1a", 0, 0, 0], ["Ta", "2d", "1/3", "2/3", 0.5], ["N", "3f", 0.3925, 0, 0]], "relaxed_in": "r²SCAN", "starting_structure": "a measured one from the Crystallography Open Database"}, "values": {"barrier_in_all_three_directions_eV": 4.02, "hops_calculated_in_DFT": [{"between": "two N sites", "length_Å": 2.77, "direction": "along ⟨2 −1 0⟩", "saddle_above_the_lowest_form_eV": 4.02}], "neighbours_of_the_moving_atom": {"at_the_limiting_saddle": "2 Ta at 1.86 to 1.93 Å, 2 more Ta at 2.33 to 2.39 Å and 4 N at 2.58 to 2.99 Å", "nearest_other_atom_there": "Ta at 2.85 Å", "nearest_Ta_there_had_they_not_moved": "1.60 to 1.80 Å", "nearest_Ta_when_it_is_on_its_lattice_site": "5 at 2.04 to 2.16 Å"}, "size_correction_in_the_barrier_eV": -0.08, "by_the_learned_potential_alone": {"barrier_in_all_three_directions_eV": 3.5, "energies_along_the_limiting_hop_without_size_correction_eV": [0.0, 0.94, 2.82, 3.58, 2.65, 0.8, 0.02], "limiting_hop_bows_by_Å": 0.5}}, "ground_state": {"method": "r²SCAN", "program": "dft", "energy_above_hull_meV_per_atom": 0, "magnetic_order": "none"}, "notes_on_the_results": {"notes": ["The path also needs 1 other kind of hop, with a lower saddle, which this calculation left to the potential.", "On the potential's vacancy and saddle, r²SCAN found forces of 0.33 eV/Å (rms). Relaxing them in r²SCAN moved atoms by up to 0.33 Å. That took 1 step for the vacancy and 7 steps for the saddle.", "The easiest path, which crosses the crystal along c, takes 3.41 eV without a size correction, by a calculation that rests partly on structures which only the potential relaxed.", "The potential's own barrier is rough, as any over 3 eV is, since a potential learns few cells that are so squeezed.", "In the supercell the potential has 2.36 eV for the saddle that limits its own easiest path, and on the same structures, with no atom moved, a second potential, PET-OMat, has 2.52 eV."]}, "run_times": {"this_property": ["The learned potential PET-MAD, relaxations and nudged elastic bands for a vacancy's hops (53 atoms, at least 4 paths, minima and saddles relaxed again with 323 atoms): 3.0 min on 16 vCPUs (AMD EPYC).", "The learned potential PET-MAD, finite-difference Hessian to precondition DFT's steps, 2 runs (53 atoms): 36 to 47 s each on 4 vCPUs (AMD EPYC).", "r²SCAN single point, 10 runs (53 atoms, 5×5×5 k-mesh): 38 s to 3.7 min each on 16 vCPUs, summing to 19 min.", "Together these used 5.8 vCPU-hours."]}}